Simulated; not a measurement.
{"formula": "CaZnSi3O8", "space_group": "P-1", "property": "relaxed structure and formation energy", "method": {"name": "r²SCAN", "program": "dft", "known_error": "On oxides and halides in our tests, it missed measured formation enthalpies by 0.07 eV per atom and volumes by 1% on average. Its competing phases and elements may have used one too. Put on one zero, their energies agreed within 0.13 meV per atom in nine of ten, but about one magnetic run in fifty ended in another state."}, "notes": ["A learned potential took the relaxation's first steps, and DFT finished it. No distortion of lower symmetry was looked for, except any that an order of spins or orbitals brings, so the crystal may be unstable against one.", "The hull is built from a list of measured and predicted phases of these elements, in the same method. Most of those were relaxed by a learned potential and then loosely by DFT, which in a few left the potential's cell as it was.", "A label such as Si1 counts that element's sites, in the structure's order.", "The formation energy is relative to fcc Ca, hcp Zn, diamond Si and O₂ molecules.", "Our list of phases has no other structure of this formula, so none was compared.", "The gap in r²SCAN is typically 20 to 30% too narrow, by our tests."], "values": {"formation_energy_eV_per_atom": -2.911, "energy_above_hull_meV_per_atom": 4, "cohesive_energy_eV_per_atom": 6.01, "band_gap_eV": 4.83, "gap_is_direct": true, "least_direct_gap_eV": 4.83, "density_g_per_cm3": 3.13, "volume_Å3_per_atom": 12.99, "magnetic_order": "none", "dimensions_of_bonding": 3, "is_polar": false, "nearest_neighbours_Å": {"Si–O": 1.59, "Zn–O": 1.9, "Ca–O": 2.32}, "neighbours": {"Ca": "7 O (6 at 2.32 to 2.47 and 1 at 2.92 Å)", "Zn": "4 O at 1.90 to 2.02 Å [ZnO₄, with angles of 91 to 128°]", "Si1, Si2 and Si3": "4 O at 1.59 to 1.67 Å [SiO₄ tetrahedron, angles 101 to 116°]", "O1": "1 Si at 1.61 Å, 1 Zn at 2.02 Å (Si–O–Zn 127°) and 2 Ca at 2.39 and 2.46 Å", "O2, O4 and O7": "1 Si at 1.59 to 1.61 Å, 1 Zn at 1.90 to 1.96 Å (Si–O–Zn 119 to 126°) and 1 Ca at 2.32 to 2.47 Å", "O3 and O5": "2 Si at 1.61 to 1.62 Å (143 to 161° apart)", "O6": "2 Si at 1.65 and 1.67 Å (128° apart) and 1 Ca at 2.45 Å", "O8": "2 Si at 1.63 Å (153° apart) and 1 Ca at 2.92 Å"}, "shortest_distances_of_other_pairs_Å": {"Si–Si": 2.98, "Zn–Si": 3.03, "Ca–Si": 3.13, "Ca–Zn": 3.25, "Ca–Ca": 3.71}, "lowest_mixture_of_other_formulas": [{"formula": "CaSiO3", "space_group": "P-1", "share_of_atoms": 0.385, "formation_energy_eV_per_atom": -3.277, "structure_is_from": "the Materials Project"}, {"formula": "SiO2", "space_group": "P3_221", "share_of_atoms": 0.346, "formation_energy_eV_per_atom": -3.021, "structure_is_from": "the Materials Project"}, {"formula": "Zn2SiO4", "space_group": "R-3", "share_of_atoms": 0.269, "formation_energy_eV_per_atom": -2.263, "structure_is_from": "the Materials Project"}], "energy_above_that_mixture_meV_per_atom": 4}, "measured": ["Measured at an unlisted temperature: a = 12.927 Å, b = 8.146 Å, c = 8.121 Å, α = 52.59°, β = 84.37° and γ = 87.72° (Zeitschrift für Kristallographie - New Crystal Structures 213, 691, 1998; COD 8101653). The relaxed volume is 0.1% smaller. The relaxed crystal is more symmetric than the measured one: its cell's shape differs by strains of up to 0.2%, and its atoms are displaced by up to 0.07 Å. The measured crystal has twice as many atoms in its primitive cell.", "Measured: volume 12.99 Å³/atom (293 K, diffraction)."], "structure": {"cell": {"a": 7.214, "b": 8.117, "c": 7.963, "alpha": 53.88, "beta": 73.66, "gamma": 63.74}, "sites": [["Ca", "2i", 0.1484, 0.2241, 0.0454], ["Zn", "2i", 0.2057, 0.6754, 0.6367], ["Si", "2i", 0.2483, 0.3336, 0.3399], ["Si", "2i", 0.3084, 0.9181, 0.7771], ["Si", "2i", 0.3687, 0.7246, 0.2213], ["O", "2i", 0.0492, 0.4038, 0.2271], ["O", "2i", 0.175, 0.791, 0.8045], ["O", "2i", 0.2315, 0.1714, 0.589], ["O", "2i", 0.2656, 0.8446, 0.3468], ["O", "2i", 0.2738, 0.5418, 0.2985], ["O", "2i", 0.2826, 0.9293, 0.9825], ["O", "2i", 0.3845, 0.3696, 0.7913], ["O", "2i", 0.4448, 0.2026, 0.2489]], "relaxed_in": "r²SCAN", "before_relaxation": {"source": "a measured one from the Crystallography Open Database", "space_group": "P-1", "cell": {"a": 7.206, "b": 8.121, "c": 12.927, "alpha": 84.37, "beta": 86.24, "gamma": 63.88}, "sites": [["Ca", "2i", 0.1464, 0.2442, 0.0224], ["Ca", "2i", 0.1472, 0.7458, 0.5215], ["Zn", "2i", 0.205, 0.9941, 0.3178], ["Zn", "2i", 0.2055, 0.4932, 0.8176], ["Si", "2i", 0.2489, 0.5059, 0.1692], ["Si", "2i", 0.2509, 0.0009, 0.6697], ["Si", "2i", 0.3084, 0.8083, 0.8872], ["Si", "2i", 0.3095, 0.3067, 0.3872], ["Si", "2i", 0.3702, 0.3347, 0.6089], ["Si", "2i", 0.3696, 0.8329, 0.1102], ["O", "2i", 0.0495, 0.524, 0.1129], ["O", "2i", 0.0523, 0.0081, 0.6146], ["O", "2i", 0.171, 0.201, 0.3994], ["O", "2i", 0.1763, 0.6931, 0.8982], ["O", "2i", 0.2328, 0.4728, 0.2937], ["O", "2i", 0.2379, 0.9621, 0.7933], ["O", "2i", 0.2647, 0.0185, 0.1727], ["O", "2i", 0.27, 0.5115, 0.672], ["O", "2i", 0.2732, 0.1913, 0.6475], ["O", "2i", 0.2756, 0.6883, 0.1466], ["O", "2i", 0.2806, 0.4216, 0.4903], ["O", "2i", 0.2873, 0.9175, 0.9903], ["O", "2i", 0.3834, 0.7656, 0.397], ["O", "2i", 0.3848, 0.2677, 0.896], ["O", "2i", 0.445, 0.3324, 0.123], ["O", "2i", 0.446, 0.8219, 0.6262]]}}, "notes_on_the_results": {"notes": ["The crystal's relaxation began in space group P-1 with 52 atoms in the primitive cell, and ended within 0.03 Å of a smaller cell in that group.", "Through its 7 O, Ca shares edges with 1 Ca, 2 Zn and 2 Si, and corners with 1 Zn and 5 Si. Through its 4 O, Zn shares edges with 2 Ca, and corners with 1 Ca and 4 Si. Through its 4 O, Si1 shares an edge with 1 Ca, and corners with 1 Ca, 1 Zn and 3 Si (Si–O–Si 143 to 161°). Through its 4 O, Si2 shares corners with 3 Ca, 1 Zn and 3 Si (Si–O–Si 128 to 153°). Through its 4 O, Si3 shares an edge with 1 Ca, and corners with 1 Ca, 2 Zn and 2 Si (Si–O–Si 128 to 161°).", "The relaxed crystal is itself among the listed phases, one from the Materials Project, and the Materials Project or the COD lists a sample in its space group.", "No moments survive from a start with parallel spins.", "The band gap is direct, at Γ. The valence bands are as high at the zone-boundary point k = (0, 0, 0.5), to within 0.01 eV. Here k is in the reciprocal axes of the conventional cell."]}, "run_times": {"relaxation_and_ground_state": ["The learned potential PET-MAD, first guess at the structure, which DFT may not use (52 atoms): 28 s on 4 vCPUs (Intel Xeon).", "r²SCAN single point, 4 runs: from 7 s (26 atoms, 36 k-points, spin-polarised) to 46 s (52 atoms, 75 k-points) on 16 vCPUs (AMD EPYC), summing to 96 s.", "r²SCAN relaxation, 2 runs: 9 s (26 atoms, 36 k-points, 2 steps) and 33 s (52 atoms, 18 k-points, 8 steps) on 16 vCPUs (AMD EPYC).", "r²SCAN single point with band energies, 2 runs (26 atoms, 36 k-points): 8 s (bands at 22 k-points) and 20 s (bands at 125 k-points) on 16 vCPUs (AMD EPYC).", "Together these used 46 vCPU-minutes."]}}